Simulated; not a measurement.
{"material": "amorphous SiO₂/largely crystalline HfO₂ with an oxide layer of 50% B and 50% Mg", "family": "dipole layers between amorphous silica and largely crystalline hafnia", "design": {"dopant": "Mg", "codopant": "B", "share": 50}, "added_cations_1e14_per_cm2": {"B": 3.63, "Mg": 3.63}, "method": "Learned potentials made this structure. NEP89 quenched the two films, and PET-MAD relaxed them, and then, with every mass set to 25 u, melted the middle of the stack at 5000 K, held it at 3200 K for 4.5 ps, cooled it to 1400 K in 9 ps and then to 100 K, and relaxed it. r²SCAN at 500 eV (PAW, Γ point, dipole correction) then relaxed it for up to 12 steps, towards 0.12 eV/Å. Atoms tagged 0 stayed where the potentials put them, and those tagged 2 moved as one body. The undoped stacks' and crystalline oxides' values were calculated beforehand in the DFT code, with the same PAW files. A threshold shift is the vacuum step of a blank, which is the same stack with a layer of HfO₂, less this stack's.", "check_against_measurements": "This method missed its check: for six elements, differences between mean shifts were 0.32 V off, where 0.25 was allowed and predicting no change gives 0.44. That supports a large change's direction, and not its size. The other quantities are unchecked.", "limits": "There is no silicon channel, gate metal or fixed charge, and the layer was put at the interface by hand. The potentials have no explicit long-range electrostatics. PET-MAD's energies favour large dipoles more than r²SCAN's do, so it probably exaggerates differences between layers. The slab's free faces can set its gap. The melt's height is fixed by an assumed volume for each oxide, which the added thickness mostly repeats.", "note": "This is one small glass. Its step scatters from glass to glass by 0.6 to 1.2 V, depending on the layer, so only the mean of many is a prediction. A state's shares are as the DFT code divides it among the atoms, and another division would give other shares.", "zero_of_the_shifts": "The blank only adds HfO₂ to HfO₂, which should shift nothing, yet its vacuum step lies 0.26 ± 0.05 V from that of the stack with no layer, for an unknown cause. So the zero of these shifts is unsure by about that much, and those from the blank were mostly more negative than the measured ones. This layer's mean shift is negative from the blank and positive from the stack with no layer, so the calculation doesn't show which way it moves a threshold.", "threshold_shift_of_all_cells_V": {"mean": -0.23, "standard_error": 0.079, "cells": 127, "mean_from_the_stack_with_no_layer": 0.039}, "r2SCAN": {"vacuum_step_hafnia_less_silica_eV": -2.022, "slab_gap_eV": 3.564, "highest_filled_state_shares": {"Si": 0.04, "O": 0.94, "Hf": 0.0, "B": 0.0, "Mg": 0.02}, "lowest_empty_state_shares": {"Si": 0.0, "O": 0.38, "Hf": 0.62, "B": 0.0, "Mg": 0.0}, "threshold_shift_V": 0.19, "largest_force_left_eV_per_angstrom": 0.115, "dopants": {"B": {"effective_coordination_number": 3.15, "oxygen_bond_angstrom": 1.4, "share_of_its_oxygens_on_Si": 0.31, "share_of_its_oxygens_on_Hf": 0.77}, "Mg": {"effective_coordination_number": 4.08, "oxygen_bond_angstrom": 2.028, "share_of_its_oxygens_on_Si": 0.67, "share_of_its_oxygens_on_Hf": 0.67}}, "Si_O_Si_bridges": 39, "oxygens_on_one_Si": 18, "O_O_bonds": 0}, "structure_from_the_learned_potentials": {"cell_angstrom": [10.5, 10.5, 29.0], "elements": "Si O O O O Si O Si O O O O O O O O Si O O O O Si Si O Si Si Si Si O O O O O O O O O Si O O O Si Si O O O Si O Si Si Si Si O O Si O O O O O O O Si Si O O Si Si O Si O O Hf O O O Hf O O Hf O Hf Hf Hf O O O Hf Hf Hf O O O O O O O O O O O Hf O Hf Hf O O O Hf Hf O Hf O Hf O O O O O Hf Hf O O O O O Hf O O O O Hf Hf O Hf O O O O O O O Hf Hf O O B O O Mg O O O Mg B Mg B O O B Mg O", "tags": "111110011001101000000000011101110111111111001001100110110110101100000001212111111121211212121212122122221121111111212222212221112212211122221222111111111111111111", "positions_angstrom": [[2.638, 0.127, 11.497], [6.091, 5.748, 12.477], [3.822, 8.444, 14.64], [3.504, 6.84, 11.511], [4.067, 0.119, 10.698], [8.188, 0.898, 7.108], [1.486, 5.811, 5.459], [4.262, 9.489, 15.713], [0.954, 7.12, 12.136], [5.612, 6.841, 7.455], [10.018, 4.666, 8.718], [8.432, 4.947, 11.642], [7.491, 5.161, 14.709], [2.063, 1.444, 8.079], [8.866, 9.442, 10.495], [3.98, 1.221, 6.13], [5.26, 0.381, 6.701], [0.76, 6.857, 7.774], [5.217, 0.581, 8.301], [10.128, 4.132, 6.212], [8.543, 2.496, 7.434], [6.962, 6.324, 8.254], [1.515, 7.2, 6.368], [6.756, 0.891, 6.296], [4.861, 9.972, 9.41], [2.101, 6.145, 11.472], [8.751, 0.44, 9.882], [8.479, 1.254, 12.549], [9.312, 0.175, 6.133], [2.777, 4.101, 14.461], [7.472, 7.435, 11.263], [2.001, 4.767, 12.326], [3.102, 7.544, 6.582], [7.838, 10.446, 13.413], [4.846, 0.372, 15.01], [2.598, 9.507, 12.632], [6.214, 9.388, 10.105], [0.786, 1.634, 13.201], [1.597, 10.452, 10.283], [10.075, 1.333, 9.522], [6.6, 5.586, 9.69], [6.401, 6.173, 14.008], [1.259, 4.335, 6.172], [4.125, 8.691, 8.716], [1.61, 5.747, 9.997], [7.865, 5.227, 7.388], [2.407, 1.551, 6.448], [6.889, 7.784, 14.028], [0.018, 7.374, 13.385], [0.943, 5.465, 8.595], [9.067, 4.085, 7.467], [7.589, 8.507, 10.088], [2.848, 9.978, 16.417], [0.387, 9.993, 7.998], [8.107, 8.882, 13.887], [10.094, 1.021, 12.296], [1.448, 0.438, 5.752], [5.426, 9.09, 16.81], [3.649, 2.335, 16.526], [7.754, 7.709, 8.687], [0.707, 3.24, 13.524], [8.077, 10.421, 8.453], [7.194, 5.821, 11.222], [5.009, 1.647, 15.971], [0.643, 8.482, 5.815], [5.111, 9.277, 6.376], [0.287, 9.986, 6.375], [4.492, 8.036, 7.26], [2.027, 2.975, 5.715], [0.948, 0.635, 8.999], [1.867, 4.512, 7.675], [0.626, 0.737, 14.602], [8.453, 9.742, 22.003], [6.255, 6.35, 19.012], [4.572, 9.736, 23.489], [8.181, 2.119, 16.327], [9.968, 0.74, 19.37], [8.032, 4.805, 18.284], [2.188, 1.459, 12.375], [2.066, 6.231, 18.409], [5.058, 5.965, 14.884], [7.524, 3.947, 16.376], [0.618, 0.981, 23.1], [2.141, 9.591, 18.351], [7.338, 0.994, 21.72], [8.656, 9.738, 19.876], [1.37, 1.131, 18.513], [5.87, 0.988, 23.113], [4.242, 4.403, 15.761], [3.21, 6.226, 22.009], [6.068, 2.898, 19.657], [1.764, 9.728, 23.527], [9.694, 0.172, 17.46], [4.573, 6.23, 23.491], [3.53, 5.969, 19.873], [1.765, 6.226, 23.528], [1.077, 4.143, 18.887], [7.018, 6.242, 23.541], [1.768, 2.727, 23.527], [8.505, 6.327, 19.938], [4.623, 4.486, 21.525], [0.621, 7.979, 23.104], [4.619, 0.984, 21.528], [0.62, 4.479, 23.103], [2.174, 2.804, 17.912], [5.725, 2.916, 15.278], [4.576, 2.738, 23.482], [5.939, 9.82, 19.022], [9.294, 0.638, 15.677], [9.762, 8.031, 19.331], [1.075, 5.685, 16.548], [5.046, 1.265, 19.581], [5.753, 4.348, 17.282], [9.742, 4.55, 19.48], [9.866, 0.993, 21.516], [3.531, 2.659, 19.573], [9.87, 7.987, 21.52], [4.623, 7.978, 21.531], [9.823, 9.742, 23.474], [5.869, 4.488, 23.115], [8.456, 6.242, 22.009], [3.205, 7.875, 18.259], [7.341, 7.99, 21.723], [7.018, 2.74, 23.535], [7.015, 9.74, 23.532], [0.481, 6.386, 19.628], [5.027, 4.608, 19.199], [8.706, 9.134, 15.405], [2.092, 0.979, 21.712], [9.824, 6.237, 23.482], [9.173, 2.634, 19.753], [8.454, 2.743, 22.004], [3.209, 9.73, 22.01], [3.468, 10.09, 19.749], [9.972, 7.013, 16.16], [3.351, 4.735, 17.619], [9.867, 4.49, 21.519], [2.096, 7.977, 21.719], [7.34, 4.495, 21.725], [2.092, 4.478, 21.714], [0.656, 9.515, 19.697], [9.826, 2.738, 23.476], [5.871, 7.986, 23.118], [3.208, 2.73, 22.005], [0.843, 3.242, 16.421], [0.687, 8.073, 14.734], [0.344, 4.476, 16.387], [9.92, 6.086, 14.165], [0.576, 8.0, 17.603], [9.023, 4.378, 13.353], [9.304, 8.35, 12.96], [8.422, 2.471, 13.566], [5.621, 0.94, 17.403], [1.915, 9.557, 14.533], [1.884, 4.059, 13.451], [4.903, 7.938, 19.462], [7.671, 6.175, 18.69], [9.513, 4.806, 16.313], [7.909, 1.29, 11.013], [5.758, 10.042, 17.72], [3.949, 8.104, 12.771], [8.5, 7.148, 17.768]]}, "structure_after_r2SCAN": {"cell_angstrom": [10.5, 10.5, 29.0], "elements": "Si O O O O Si O Si O O O O O O O O Si O O O O Si Si O Si Si Si Si O O O O O O O O O Si O O O Si Si O O O Si O Si Si Si Si O O Si O O O O O O O Si Si O O Si Si O Si O O Hf O O O Hf O O Hf O Hf Hf Hf O O O Hf Hf Hf O O O O O O O O O O O Hf O Hf Hf O O O Hf Hf O Hf O Hf O O O O O Hf Hf O O O O O Hf O O O O Hf Hf O Hf O O O O O O O Hf Hf O O B O O Mg O O O Mg B Mg B O O B Mg O", "tags": "111110011001101000000000011101110111111111001001100110110110101100000001212111111121211212121212122122221121111111212222212221112212211122221222111111111111111111", "positions_angstrom": [[2.714, 0.05, 11.431], [6.16, 5.656, 12.488], [4.127, 8.07, 14.31], [3.712, 6.639, 11.263], [4.117, 0.181, 10.648], [8.188, 0.898, 7.108], [1.486, 5.811, 5.459], [4.648, 9.02, 15.437], [1.219, 7.06, 12.054], [5.612, 6.841, 7.455], [10.018, 4.666, 8.718], [8.52, 4.965, 11.593], [7.695, 4.967, 14.608], [2.063, 1.444, 8.079], [8.876, 9.392, 10.478], [3.98, 1.221, 6.13], [5.26, 0.381, 6.701], [0.76, 6.857, 7.774], [5.217, 0.581, 8.301], [10.128, 4.132, 6.212], [8.543, 2.496, 7.434], [6.962, 6.324, 8.254], [1.515, 7.2, 6.368], [6.756, 0.891, 6.296], [4.861, 9.972, 9.41], [2.289, 6.003, 11.394], [8.76, 0.403, 9.906], [8.614, 1.194, 12.659], [9.312, 0.175, 6.133], [3.152, 3.813, 14.334], [7.437, 7.419, 11.276], [2.2, 4.68, 12.335], [3.102, 7.544, 6.582], [8.141, 10.325, 13.575], [5.221, -0.084, 14.745], [2.794, 9.352, 12.475], [6.198, 9.36, 10.134], [1.011, 1.506, 13.237], [1.621, 10.418, 10.26], [10.08, 1.31, 9.564], [6.623, 5.573, 9.687], [6.586, 6.012, 14.016], [1.259, 4.335, 6.172], [4.125, 8.691, 8.716], [1.622, 5.598, 10.001], [7.865, 5.227, 7.388], [2.407, 1.551, 6.448], [7.109, 7.61, 13.994], [0.248, 7.287, 13.272], [0.943, 5.465, 8.595], [9.067, 4.085, 7.467], [7.58, 8.481, 10.094], [3.278, 9.516, 16.222], [0.387, 9.993, 7.998], [8.335, 8.682, 13.875], [10.225, 1.009, 12.399], [1.448, 0.438, 5.752], [5.826, 8.594, 16.5], [4.019, 1.863, 16.255], [7.754, 7.709, 8.687], [0.982, 3.104, 13.567], [8.077, 10.421, 8.453], [7.234, 5.786, 11.21], [5.383, 1.172, 15.729], [0.643, 8.482, 5.815], [5.111, 9.277, 6.376], [0.287, 9.986, 6.375], [4.492, 8.036, 7.26], [2.027, 2.975, 5.715], [0.948, 0.635, 8.999], [1.867, 4.512, 7.675], [0.982, 0.478, 14.538], [9.018, 9.24, 21.806], [6.808, 5.77, 18.79], [5.137, 9.233, 23.292], [8.566, 1.573, 16.274], [10.523, 0.25, 19.215], [8.643, 4.302, 17.963], [2.352, 1.354, 12.345], [2.565, 5.733, 18.24], [5.323, 5.732, 14.986], [7.952, 3.416, 16.023], [1.183, 0.479, 22.903], [2.642, 9.094, 18.174], [7.902, 0.491, 21.522], [9.191, 9.242, 19.7], [1.903, 0.654, 18.39], [6.434, 0.486, 22.916], [4.689, 3.977, 15.574], [3.775, 5.724, 21.812], [6.622, 2.352, 19.477], [2.328, 9.226, 23.33], [10.277, -0.387, 17.34], [5.137, 5.728, 23.293], [4.097, 5.471, 19.662], [2.329, 5.724, 23.33], [1.687, 3.662, 18.829], [7.582, 5.74, 23.344], [2.332, 2.225, 23.329], [9.048, 5.78, 19.722], [5.187, 3.984, 21.328], [1.185, 7.477, 22.907], [5.183, 0.481, 21.331], [1.184, 3.977, 22.906], [2.648, 2.327, 17.729], [6.115, 2.436, 15.037], [5.14, 2.236, 23.285], [6.442, 9.279, 18.711], [9.722, 0.16, 15.638], [10.291, 7.543, 19.15], [1.296, 5.154, 16.499], [5.584, 0.723, 19.362], [6.24, 3.78, 17.081], [10.304, 4.039, 19.269], [10.43, 0.491, 21.319], [4.109, 2.177, 19.305], [10.434, 7.485, 21.323], [5.187, 7.476, 21.334], [10.387, 9.24, 23.277], [6.434, 3.986, 22.918], [9.02, 5.74, 21.811], [3.706, 7.385, 18.083], [7.905, 7.488, 21.526], [7.583, 2.238, 23.338], [7.58, 9.238, 23.335], [1.019, 5.907, 19.471], [5.557, 4.033, 18.988], [8.985, 8.755, 15.38], [2.656, 0.476, 21.515], [10.388, 5.734, 23.284], [9.72, 2.143, 19.587], [9.018, 2.241, 21.807], [3.773, 9.227, 21.813], [4.001, 9.614, 19.554], [10.373, 6.607, 16.002], [3.795, 4.256, 17.383], [10.432, 3.988, 21.322], [2.661, 7.475, 21.522], [7.905, 3.993, 21.527], [2.657, 3.976, 21.516], [1.196, 9.015, 19.551], [10.39, 2.236, 23.279], [6.436, 7.484, 22.92], [3.773, 2.228, 21.808], [1.11, 2.727, 16.43], [0.962, 7.884, 14.643], [0.626, 3.943, 16.166], [10.146, 5.974, 13.997], [1.085, 7.53, 17.434], [9.196, 4.336, 13.261], [9.521, 8.254, 12.869], [8.507, 2.478, 13.601], [5.979, 0.435, 17.148], [2.266, 9.295, 14.386], [2.172, 3.886, 13.408], [5.432, 7.343, 19.234], [8.22, 5.624, 18.458], [9.87, 4.237, 15.726], [7.992, 1.193, 11.14], [6.176, 9.524, 17.427], [4.226, 7.984, 12.406], [8.995, 6.673, 17.582]]}, "run_times": ["melt and quench of 2 cells with the learned potential PET-MAD, 64 runs (162 atoms): 2,674 to 4,575 s each on 4 vCPUs (AMD EPYC, Intel Xeon).", "r²SCAN relaxation, 128 runs (162 atoms): 99 to 1,332 s each on 16 vCPUs (AMD EPYC, Intel Xeon).", "HSE06 single point, 4 runs (162 atoms): 365 to 832 s each on 16 vCPUs (AMD EPYC, Intel Xeon)."]}